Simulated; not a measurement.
{"formula": "YAu4Ge2", "space_group": "Cmmm", "property": "electric field gradients and quadrupole couplings", "method": {"name": "r²SCAN", "program": "dft", "known_error": "These runs use's own PAW data, which differ from the ground state's."}, "notes": ["The gradients are for atoms at rest. Vzz is the tensor's principal value of largest size. A coupling is the size of eQVzz/h, for the isotope's tabulated quadrupole moment Q (Stone, IAEA, INDC(NDS)-0833, 2021). A site's number counts its element's sites in the structure's order.", "Spin–orbit coupling is left out, which can move the gradients at and beside Au. In our tests it moved some heavy elements' by next to nothing, and Bi's in Bi₂Se₃ by over half."], "caution": "Some of these results are doubtful; see the notes after them.", "values": {"sites": {"Y": {"Vzz_1e21_V_per_m2": -2.39, "asymmetry": 0.37}, "Au1": {"Vzz_1e21_V_per_m2": 5.06, "asymmetry": 0.2, "Vzz_axis": "along a", "isotope": "197Au", "quadrupole_coupling_size_MHz": 66.9, "highest_NQR_line_MHz": 33.7}, "Au2": {"Vzz_1e21_V_per_m2": -4.5, "asymmetry": 0.43, "Vzz_axis": "along a", "isotope": "197Au", "quadrupole_coupling_size_MHz": 59.6, "highest_NQR_line_MHz": 30.7}, "Ge": {"Vzz_1e21_V_per_m2": 3.28, "asymmetry": 0.15, "isotope": "73Ge", "quadrupole_coupling_size_MHz": 15.6, "highest_NQR_line_MHz": 2.59}}}, "structure": {"cell": {"a": 4.434, "b": 13.871, "c": 4.385}, "sites": [["Y", "2a", 0, 0, 0], ["Au", "4i", 0, 0.3205, 0], ["Au", "4j", 0, 0.1738, 0.5], ["Ge", "4j", 0, 0.413, 0.5]], "relaxed_in": "r²SCAN", "starting_structure": "a guess, made by putting other elements into a structure that a learned potential had relaxed, and scaling its cell"}, "ground_state": {"method": "r²SCAN", "program": "dft", "energy_above_hull_meV_per_atom": 85, "magnetic_order": "none"}, "notes_on_the_results": {"notes": ["At Au2, a coarser mesh of k-points changes the gradient by 5%.", "By Löwdin's projections in the DFT code, Au1's d orbitals hold 9.68 electrons, and dxy + dx²−y² − (dxz + dyz)/2 − dz² is −0.08, with z along the axis of Vzz; Au2's d orbitals hold 9.67 electrons, and dxy + dx²−y² − (dxz + dyz)/2 − dz² is +0.06, with z along the axis of Vzz. These counts move charge from anions to cations, so they compare only between sites with like neighbours, and to about 0.03 electron. A positive imbalance makes Vzz more positive, but uneven p orbitals, which aren't counted, often outweigh it.", "The gradient at Au1 and Au2 is less sure than the known error says. Those of linear gold(I) were 11 to 38% too small, and those of square-planar gold(III) up to 1.9 mm/s off, most of all where the measured one is near zero.", "At Y and Ge, a coarser mesh of k-points may change the gradient by up to a quarter, or by 0.04 × 10²¹ V/m² where it is small.", "The remaining notes are on the crystal's structure and ground state.", "The crystal's relaxation moved far from the starting structure."]}, "run_times": {"this_property": ["r²SCAN single point with electric field gradients (7 atoms, 2,940 k-points): 3.0 min on 4 vCPUs (Intel Xeon).", "r²SCAN single point with electric field gradients on a coarser k-mesh as a check (7 atoms, 1,350 k-points): 85 s on 4 vCPUs (Intel Xeon).", "r²SCAN single point (7 atoms, 672 k-points): 32 s on 4 vCPUs (AMD EPYC).", "Together these used 20 vCPU-minutes."]}}